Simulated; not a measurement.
{"material": "amorphous Sc₀.₇Sr₀.₃O₁.₃₅ on GaN", "family": "amorphous insulators on GaN and silicon carbide", "design": {"channel": "GaN", "host": "Sc", "guest": "Sr", "share": 0.3, "nitrogen": 0}, "what": "one periodic stack of amorphous Sc₀.₇Sr₀.₃O₁.₃₅ and GaN(0001), with two interfaces", "formula": "Ga120Sc32Sr14H18N120O71", "method": "Quenched from the melt with the learned potential PET-MAD, and partly relaxed in r²SCAN with the channel's inner planes held. The barriers use this stack's line-up, HSE06 edges for the channel, and dielectric-dependent PBE0 edges for the vibrating glass. The channel is two mirrored halves, whose backs are capped with hydrogen and face each other across a gap.", "check_against_measurements": {"summary": "Barriers for holes were compared with 18 photoemission values from three groups, mostly of simple oxides on GaN. A change of insulator within one group's values was 0.63 eV off, against 1.03 eV for predicting no change, but among the metal oxides alone it was hardly better than predicting no change. Barriers for electrons failed the same check (1.6 eV off, no better than no change), and oxynitrides, the interface's own dipole and the other properties are unchecked.", "properties": {"barrier for holes": {"bar": "missed, with an error in a change of 0.63 eV, where 0.5 was allowed and predicting no change gives 1.03", "least_change_taken_as_resolved": "0.65 eV"}}, "failed": {"barrier for electrons": "an error in a change of 1.63 eV, against a bar of 0.50 and 1.60 for predicting no change"}}, "known_limit": "Against 12 measured cases on GaN and SiC, ten of this method's conduction edges were within about 0.8 eV, as often high as low. MgO's was about 3 eV too low, and that of an oxide of Al and Ti 1.5 eV too high. So a change in the barrier for electrons between insulators was no better than predicting none.", "caveats": ["By our own rule, a cell is partly crystallised if its cations' strongest Bragg peak is over half a perfect crystal's. Glassy ones have 0.15 to 0.4 of it, and some lie between.", "The hybrid's gaps of these glasses can miss those of real films by about 2 eV either way. Silica's is 9.9 eV against a measured 8.9 (Afanas'ev and Stesmans, 2000), and MgO's barriers on GaN are 2.3 eV for holes and 0.1 for electrons, against a measured 1.2 and 2.8 (Supardan and colleagues, 2019)."], "quench_ps": 13.8, "partly_crystallised": false, "strongest_bragg_peak_of_the_cations": 0.285, "barriers_ev": {"electrons": 2.588, "holes": -0.224}, "r2scan_gap_at_one_k_point_ev": 1.091, "largest_force_left_ev_angstrom": 0.044, "structure_from_learned_potential": {"lattice_angstrom": [[9.567, 5.524, 0.0], [-9.567, 5.524, 0.0], [0.0, 0.0, 50.595]], "sites_fractional": [["Ga", 0.0005, 0.4996, 0.5545], ["Ga", 0.1661, 0.8327, 0.5547], ["Ga", 0.9999, 0.9997, 0.555], ["Ga", 0.1658, 0.3323, 0.5544], ["Ga", 0.3327, 0.6666, 0.5546], ["Ga", 0.3328, 0.1662, 0.5547], ["Ga", 0.4995, 0.499, 0.5538], ["Ga", 0.6662, 0.834, 0.5543], ["Ga", 0.4998, 0.9994, 0.5546], ["Ga", 0.6659, 0.3325, 0.5544], ["Ga", 0.8339, 0.6668, 0.5538], ["Ga", 0.8331, 0.1659, 0.5548], ["N", 0.1663, 0.6664, 0.542], ["N", 0.3331, 0.9995, 0.5422], ["N", 0.1662, 0.166, 0.5421], ["N", 0.3323, 0.4995, 0.542], ["N", 0.4992, 0.8328, 0.5419], ["N", 0.4994, 0.3321, 0.5418], ["N", 0.6665, 0.667, 0.5418], ["N", 0.8337, 0.9999, 0.5421], ["N", 0.6666, 0.1659, 0.5421], ["N", 0.8333, 0.4991, 0.5419], ["N", 0.0005, 0.834, 0.5419], ["N", 0.9993, 0.3324, 0.542], ["Ga", 0.1667, 0.6667, 0.5033], ["Ga", 0.3334, 0.9999, 0.5034], ["Ga", 0.1666, 0.1665, 0.5033], ["Ga", 0.3331, 0.5, 0.5032], ["Ga", 0.4999, 0.8333, 0.5032], ["Ga", 0.4999, 0.333, 0.5032], ["Ga", 0.6667, 0.6668, 0.5031], ["Ga", 0.8336, 0.0001, 0.5033], ["Ga", 0.6668, 0.1665, 0.5033], ["Ga", 0.8334, 0.4998, 0.5032], ["Ga", 0.0003, 0.8337, 0.5032], ["Ga", 0.9999, 0.3332, 0.5033], ["N", 0.0, 0.5, 0.4906], ["N", 0.1667, 0.8333, 0.4906], ["N", 0.0, 0.0, 0.4906], ["N", 0.1667, 0.3333, 0.4906], ["N", 0.3333, 0.6667, 0.4906], ["N", 0.3333, 0.1667, 0.4906], ["N", 0.5, 0.5, 0.4906], ["N", 0.6667, 0.8333, 0.4906], ["N", 0.5, 0.0, 0.4906], ["N", 0.6667, 0.3333, 0.4906], ["N", 0.8333, 0.6667, 0.4906], ["N", 0.8333, 0.1667, 0.4906], ["Ga", 0.0, 0.5, 0.4519], ["Ga", 0.1667, 0.8333, 0.4519], ["Ga", 0.0, 0.0, 0.4519], ["Ga", 0.1667, 0.3333, 0.4519], ["Ga", 0.3333, 0.6667, 0.4519], ["Ga", 0.3333, 0.1667, 0.4519], ["Ga", 0.5, 0.5, 0.4519], ["Ga", 0.6667, 0.8333, 0.4519], ["Ga", 0.5, 0.0, 0.4519], ["Ga", 0.6667, 0.3333, 0.4519], ["Ga", 0.8333, 0.6667, 0.4519], ["Ga", 0.8333, 0.1667, 0.4519], ["N", 0.1667, 0.6667, 0.4392], ["N", 0.3333, 1.0, 0.4392], ["N", 0.1667, 0.1667, 0.4392], ["N", 0.3333, 0.5, 0.4392], ["N", 0.5, 0.8333, 0.4392], ["N", 0.5, 0.3333, 0.4392], ["N", 0.6667, 0.6667, 0.4392], ["N", 0.8333, 1.0, 0.4392], ["N", 0.6667, 0.1667, 0.4392], ["N", 0.8333, 0.5, 0.4392], ["N", 0.0, 0.8333, 0.4392], ["N", 1.0, 0.3333, 0.4392], ["Ga", 0.1667, 0.6667, 0.4006], ["Ga", 0.3333, 1.0, 0.4006], ["Ga", 0.1667, 0.1667, 0.4006], ["Ga", 0.3333, 0.5, 0.4006], ["Ga", 0.5, 0.8333, 0.4006], ["Ga", 0.5, 0.3333, 0.4006], ["Ga", 0.6667, 0.6667, 0.4006], ["Ga", 0.8333, 1.0, 0.4006], ["Ga", 0.6667, 0.1667, 0.4006], ["Ga", 0.8333, 0.5, 0.4006], ["Ga", 0.0, 0.8333, 0.4006], ["Ga", 1.0, 0.3333, 0.4006], ["N", 0.0, 0.5, 0.3879], ["N", 0.1667, 0.8333, 0.3879], ["N", 0.0, 0.0, 0.3879], ["N", 0.1667, 0.3333, 0.3879], ["N", 0.3333, 0.6667, 0.3879], ["N", 0.3333, 0.1667, 0.3879], ["N", 0.5, 0.5, 0.3879], ["N", 0.6667, 0.8333, 0.3879], ["N", 0.5, 0.0, 0.3879], ["N", 0.6667, 0.3333, 0.3879], ["N", 0.8333, 0.6667, 0.3879], ["N", 0.8333, 0.1667, 0.3879], ["Ga", 0.0, 0.5, 0.3492], ["Ga", 0.1667, 0.8333, 0.3492], ["Ga", 0.0, 0.0, 0.3492], ["Ga", 0.1667, 0.3333, 0.3492], ["Ga", 0.3333, 0.6667, 0.3492], ["Ga", 0.3333, 0.1667, 0.3492], ["Ga", 0.5, 0.5, 0.3492], ["Ga", 0.6667, 0.8333, 0.3492], ["Ga", 0.5, 0.0, 0.3492], ["Ga", 0.6667, 0.3333, 0.3492], ["Ga", 0.8333, 0.6667, 0.3492], ["Ga", 0.8333, 0.1667, 0.3492], ["N", 0.1667, 0.6667, 0.3366], ["N", 0.3333, 1.0, 0.3366], ["N", 0.1667, 0.1667, 0.3366], ["N", 0.3333, 0.5, 0.3366], ["N", 0.5, 0.8333, 0.3366], ["N", 0.5, 0.3333, 0.3366], ["N", 0.6667, 0.6667, 0.3366], ["N", 0.8333, 1.0, 0.3366], ["N", 0.6667, 0.1667, 0.3366], ["N", 0.8333, 0.5, 0.3366], ["N", 0.0, 0.8333, 0.3366], ["N", 1.0, 0.3333, 0.3366], ["H", 0.3333, 1.0, 0.3164], ["H", 0.1667, 0.1667, 0.3164], ["H", 0.3333, 0.5, 0.3164], ["H", 0.5, 0.8333, 0.3164], ["H", 0.6667, 0.6667, 0.3164], ["H", 0.6667, 0.1667, 0.3164], ["H", 0.8333, 0.5, 0.3164], ["H", 0.0, 0.8333, 0.3164], ["H", 1.0, 0.3333, 0.3164], ["Ga", 0.9999, 0.4993, 0.0077], ["Ga", 0.1666, 0.8343, 0.0067], ["Ga", 0.0034, 0.9976, 0.9989], ["Ga", 0.168, 0.3278, 0.9991], ["Ga", 0.3367, 0.6636, 0.9979], ["Ga", 0.3329, 0.1694, 0.0015], ["Ga", 0.4957, 0.4971, 0.998], ["Ga", 0.671, 0.829, 0.9955], ["Ga", 0.5002, 0.9983, 0.9969], ["Ga", 0.6642, 0.3329, 0.9985], ["Ga", 0.8307, 0.6623, 0.9985], ["Ga", 0.8315, 0.1627, 0.0063], ["N", 0.169, 0.6667, 0.0128], ["N", 0.3357, 0.9994, 0.0127], ["N", 0.163, 0.162, 0.0138], ["N", 0.3301, 0.4965, 0.0127], ["N", 0.5047, 0.8338, 0.0104], ["N", 0.5017, 0.3349, 0.0132], ["N", 0.6658, 0.6642, 0.0117], ["N", 0.8349, 0.9969, 0.0118], ["N", 0.6653, 0.1658, 0.012], ["N", 0.8321, 0.4975, 0.0128], ["N", 0.9966, 0.8279, 0.0131], ["N", 1.0, 0.3315, 0.0129], ["Ga", 0.1697, 0.6675, 0.0528], ["Ga", 0.336, 0.0022, 0.0519], ["Ga", 0.1661, 0.166, 0.0516], ["Ga", 0.3339, 0.4996, 0.0508], ["Ga", 0.5018, 0.8338, 0.0497], ["Ga", 0.5004, 0.3349, 0.0512], ["Ga", 0.6654, 0.6662, 0.0503], ["Ga", 0.8329, 0.9966, 0.0513], ["Ga", 0.6644, 0.1667, 0.0514], ["Ga", 0.8303, 0.4999, 0.0519], ["Ga", 0.9976, 0.8326, 0.0519], ["Ga", 0.0017, 0.3322, 0.0528], ["N", 0.0, 0.5, 0.064], ["N", 0.1667, 0.8333, 0.064], ["N", 0.0, 0.0, 0.064], ["N", 0.1667, 0.3333, 0.064], ["N", 0.3333, 0.6667, 0.064], ["N", 0.3333, 0.1667, 0.064], ["N", 0.5, 0.5, 0.064], ["N", 0.6667, 0.8333, 0.064], ["N", 0.5, 0.0, 0.064], ["N", 0.6667, 0.3333, 0.064], ["N", 0.8333, 0.6667, 0.064], ["N", 0.8333, 0.1667, 0.064], ["Ga", 0.0, 0.5, 0.1027], ["Ga", 0.1667, 0.8333, 0.1027], ["Ga", 0.0, 0.0, 0.1027], ["Ga", 0.1667, 0.3333, 0.1027], ["Ga", 0.3333, 0.6667, 0.1027], ["Ga", 0.3333, 0.1667, 0.1027], ["Ga", 0.5, 0.5, 0.1027], ["Ga", 0.6667, 0.8333, 0.1027], ["Ga", 0.5, 0.0, 0.1027], ["Ga", 0.6667, 0.3333, 0.1027], ["Ga", 0.8333, 0.6667, 0.1027], ["Ga", 0.8333, 0.1667, 0.1027], ["N", 0.1667, 0.6667, 0.1153], ["N", 0.3333, 1.0, 0.1153], ["N", 0.1667, 0.1667, 0.1153], ["N", 0.3333, 0.5, 0.1153], ["N", 0.5, 0.8333, 0.1153], ["N", 0.5, 0.3333, 0.1153], ["N", 0.6667, 0.6667, 0.1153], ["N", 0.8333, 1.0, 0.1153], ["N", 0.6667, 0.1667, 0.1153], ["N", 0.8333, 0.5, 0.1153], ["N", 0.0, 0.8333, 0.1153], ["N", 1.0, 0.3333, 0.1153], ["Ga", 0.1667, 0.6667, 0.154], ["Ga", 0.3333, 1.0, 0.154], ["Ga", 0.1667, 0.1667, 0.154], ["Ga", 0.3333, 0.5, 0.154], ["Ga", 0.5, 0.8333, 0.154], ["Ga", 0.5, 0.3333, 0.154], ["Ga", 0.6667, 0.6667, 0.154], ["Ga", 0.8333, 1.0, 0.154], ["Ga", 0.6667, 0.1667, 0.154], ["Ga", 0.8333, 0.5, 0.154], ["Ga", 0.0, 0.8333, 0.154], ["Ga", 1.0, 0.3333, 0.154], ["N", 0.0, 0.5, 0.1666], ["N", 0.1667, 0.8333, 0.1666], ["N", 0.0, 0.0, 0.1666], ["N", 0.1667, 0.3333, 0.1666], ["N", 0.3333, 0.6667, 0.1666], ["N", 0.3333, 0.1667, 0.1666], ["N", 0.5, 0.5, 0.1666], ["N", 0.6667, 0.8333, 0.1666], ["N", 0.5, 0.0, 0.1666], ["N", 0.6667, 0.3333, 0.1666], ["N", 0.8333, 0.6667, 0.1666], ["N", 0.8333, 0.1667, 0.1666], ["Ga", 0.0, 0.5, 0.2053], ["Ga", 0.1667, 0.8333, 0.2053], ["Ga", 0.0, 0.0, 0.2053], ["Ga", 0.1667, 0.3333, 0.2053], ["Ga", 0.3333, 0.6667, 0.2053], ["Ga", 0.3333, 0.1667, 0.2053], ["Ga", 0.5, 0.5, 0.2053], ["Ga", 0.6667, 0.8333, 0.2053], ["Ga", 0.5, 0.0, 0.2053], ["Ga", 0.6667, 0.3333, 0.2053], ["Ga", 0.8333, 0.6667, 0.2053], ["Ga", 0.8333, 0.1667, 0.2053], ["N", 0.1667, 0.6667, 0.218], ["N", 0.3333, 1.0, 0.218], ["N", 0.1667, 0.1667, 0.218], ["N", 0.3333, 0.5, 0.218], ["N", 0.5, 0.8333, 0.218], ["N", 0.5, 0.3333, 0.218], ["N", 0.6667, 0.6667, 0.218], ["N", 0.8333, 1.0, 0.218], ["N", 0.6667, 0.1667, 0.218], ["N", 0.8333, 0.5, 0.218], ["N", 0.0, 0.8333, 0.218], ["N", 1.0, 0.3333, 0.218], ["H", 0.3333, 1.0, 0.2381], ["H", 0.1667, 0.1667, 0.2381], ["H", 0.3333, 0.5, 0.2381], ["H", 0.5, 0.8333, 0.2381], ["H", 0.6667, 0.6667, 0.2381], ["H", 0.6667, 0.1667, 0.2381], ["H", 0.8333, 0.5, 0.2381], ["H", 0.0, 0.8333, 0.2381], ["H", 1.0, 0.3333, 0.2381], ["O", 0.926, 0.3483, 0.8796], ["O", 0.067, 0.101, 0.8074], ["O", 0.4992, 0.1658, 0.6329], ["Sc", 0.716, 0.439, 0.7312], ["Sc", 0.1978, 0.8917, 0.8983], ["Sc", 0.2563, 0.6328, 0.8911], ["O", 0.2051, 0.6787, 0.6911], ["O", 0.1412, 0.4815, 0.7505], ["Sc", 0.5004, 0.3332, 0.6159], ["O", 0.165, 0.8308, 0.5916], ["O", 0.8395, 0.5783, 0.8464], ["O", 0.1124, 0.8068, 0.8009], ["Sc", 0.664, 0.1648, 0.6152], ["Sc", 0.023, 0.0144, 0.8803], ["O", 0.1265, 0.4795, 0.9184], ["O", 0.2576, 0.0758, 0.7681], ["O", 0.6656, 0.3316, 0.5913], ["Sc", 0.0789, 0.0902, 0.7691], ["Sr", 0.1662, 0.6132, 0.794], ["O", 0.3289, 0.1794, 0.9662], ["O", 0.9542, 0.8866, 0.7647], ["Sr", 0.7294, 0.3811, 0.8129], ["O", 0.7538, 0.6313, 0.9132], ["O", 0.8278, 0.8276, 0.6324], ["Sc", 0.1688, 0.1649, 0.6158], ["O", 0.8346, 0.3339, 0.6321], ["O", 0.0005, 0.8645, 0.9083], ["Sc", 0.1581, 0.1465, 0.9412], ["Sc", 0.8318, 0.9971, 0.6157], ["Sc", 0.9976, 0.8309, 0.6155], ["O", 0.4995, 0.4984, 0.5906], ["O", 0.9998, 0.9991, 0.592], ["O", 0.1718, 0.5007, 0.635], ["Sr", 0.9062, 0.8058, 0.8141], ["O", 0.4836, 0.5002, 0.9618], ["O", 0.7056, 0.8373, 0.9599], ["Sc", 0.4636, 0.1634, 0.9428], ["Sc", 0.3341, 0.0002, 0.6144], ["Sc", 0.0005, 0.3298, 0.6145], ["O", 0.422, 0.5672, 0.6926], ["O", 0.6597, 0.3416, 0.9628], ["O", 0.2864, 0.0723, 0.9199], ["Sc", 0.8716, 0.697, 0.88], ["Sr", 0.3043, 0.3809, 0.7248], ["Sc", 0.8618, 0.8172, 0.9403], ["O", 0.0557, 0.1907, 0.7396], ["O", 0.6877, 0.3354, 0.7669], ["O", 0.9197, 0.4759, 0.7245], ["O", 0.5004, 0.0198, 0.9614], ["Sr", 0.6405, 0.9891, 0.6874], ["O", 0.1637, 0.3309, 0.5915], ["O", 0.0142, 0.9721, 0.9637], ["O", 0.8339, 0.1646, 0.5918], ["Sr", 0.0742, 0.2975, 0.8297], ["Sr", 0.8814, 0.4084, 0.678], ["O", 0.8315, 0.6501, 0.9626], ["O", 0.2025, 0.0085, 0.8678], ["Sc", 0.886, 0.8076, 0.7272], ["O", 0.4794, 0.2285, 0.8073], ["O", 0.7287, 0.6208, 0.7297], ["O", 0.1943, 0.5578, 0.8536], ["O", 0.5008, 0.9985, 0.5916], ["Sr", 0.9045, 0.4666, 0.9192], ["Sr", 0.223, 0.9048, 0.6819], ["O", 0.9626, 0.4269, 0.8181], ["Sc", 0.6661, 0.6673, 0.6125], ["Sr", 0.2544, 0.0461, 0.8206], ["Sc", 0.2976, 0.4865, 0.9397], ["Sc", 0.8318, 0.5009, 0.6133], ["O", 0.2432, 0.764, 0.7567], ["O", 0.9811, 0.0993, 0.9137], ["O", 0.0396, 0.6599, 0.8872], ["O", 0.6646, 0.9985, 0.635], ["Sc", 0.3363, 0.4981, 0.6134], ["Sr", 0.0232, 0.1247, 0.6856], ["Sr", 0.3668, 0.2602, 0.8854], ["O", 0.5558, 0.324, 0.9165], ["O", 0.3317, 0.6664, 0.5915], ["O", 0.405, 0.6173, 0.9099], ["Sc", 0.4811, 0.215, 0.7684], ["O", 0.1657, 0.9938, 0.6342], ["O", 0.835, 0.6666, 0.5906], ["O", 0.4845, 0.3103, 0.7346], ["O", 0.6618, 0.3952, 0.692], ["O", 0.331, 0.8332, 0.6337], ["O", 0.9963, 0.6611, 0.6334], ["O", 0.3391, 0.8342, 0.9005], ["O", 0.3315, 0.1645, 0.5916], ["Sc", 0.9831, 0.3203, 0.7286], ["O", 0.3213, 0.6536, 0.9629], ["O", 0.3337, 0.335, 0.6321], ["O", 0.1242, 0.2193, 0.8679], ["O", 0.9999, 0.1641, 0.6343], ["O", 0.8284, 0.8812, 0.6976], ["Sc", 0.463, 0.2211, 0.6969], ["O", 0.0029, 0.4986, 0.5915], ["Sc", 0.2586, 0.5497, 0.6755], ["Sc", 0.1284, 0.633, 0.7276], ["Sc", 0.0628, 0.2908, 0.8984], ["Sr", 0.6498, 0.6189, 0.6806], ["O", 0.6651, 0.8364, 0.5912], ["Sc", 0.4978, 0.8315, 0.6156], ["Sr", 0.5058, 0.8332, 0.9345], ["O", 0.2649, 0.1686, 0.6934], ["O", 0.4612, 0.0455, 0.6963], ["O", 0.0647, 0.7974, 0.724], ["O", 0.1477, 0.3048, 0.964], ["O", 0.1147, 0.3878, 0.6959], ["O", 0.6689, 0.5061, 0.6325], ["Sc", 0.1655, 0.6673, 0.6153], ["Sc", 0.9913, 0.513, 0.8551], ["O", 0.2486, 0.3141, 0.9168], ["Sc", 0.1471, 0.867, 0.7622], ["Sc", 0.6317, 0.4887, 0.9409], ["O", 0.8806, 0.8577, 0.8594], ["O", 0.838, 0.1943, 0.701], ["O", 0.5, 0.6643, 0.6327]]}, "structure_after_r2scan": {"lattice_angstrom": [[9.567, 5.524, 0.0], [-9.567, 5.524, 0.0], [0.0, 0.0, 50.595]], "sites_fractional": [["Ga", 0.0023, 0.5005, 0.5545], ["Ga", 0.1693, 0.8345, 0.5546], ["Ga", 0.0025, 0.0017, 0.5548], ["Ga", 0.1683, 0.3336, 0.5553], ["Ga", 0.3349, 0.6668, 0.555], ["Ga", 0.3347, 0.1671, 0.5555], ["Ga", 0.5014, 0.5002, 0.5548], ["Ga", 0.6678, 0.8337, 0.5545], ["Ga", 0.501, 0.0, 0.5547], ["Ga", 0.6679, 0.3339, 0.5544], ["Ga", 0.835, 0.6673, 0.554], ["Ga", 0.8352, 0.1672, 0.5544], ["N", 0.1688, 0.6675, 0.5421], ["N", 0.3353, 0.0015, 0.5421], ["N", 0.169, 0.168, 0.5423], ["N", 0.3345, 0.5001, 0.5423], ["N", 0.501, 0.8335, 0.542], ["N", 0.5008, 0.3334, 0.5421], ["N", 0.6677, 0.667, 0.5419], ["N", 0.835, 0.0003, 0.542], ["N", 0.668, 0.1668, 0.542], ["N", 0.8354, 0.5004, 0.5419], ["N", 0.0024, 0.8347, 0.542], ["N", 0.0022, 0.3339, 0.5421], ["Ga", 0.1671, 0.6669, 0.5035], ["Ga", 0.3337, 0.0005, 0.5036], ["Ga", 0.1672, 0.1671, 0.5037], ["Ga", 0.3334, 0.4999, 0.5037], ["Ga", 0.5, 0.8334, 0.5035], ["Ga", 0.4998, 0.3332, 0.5036], ["Ga", 0.6666, 0.6666, 0.5034], ["Ga", 0.8336, 0.0, 0.5035], ["Ga", 0.6668, 0.1666, 0.5035], ["Ga", 0.8337, 0.5, 0.5034], ["Ga", 0.0005, 0.8337, 0.5035], ["Ga", 0.0006, 0.3335, 0.5035], ["N", 0.0, 0.5, 0.4906], ["N", 0.1667, 0.8333, 0.4906], ["N", 0.0, 0.0, 0.4906], ["N", 0.1667, 0.3333, 0.4906], ["N", 0.3333, 0.6667, 0.4906], ["N", 0.3333, 0.1667, 0.4906], ["N", 0.5, 0.5, 0.4906], ["N", 0.6667, 0.8333, 0.4906], ["N", 0.5, 0.0, 0.4906], ["N", 0.6667, 0.3333, 0.4906], ["N", 0.8333, 0.6667, 0.4906], ["N", 0.8333, 0.1667, 0.4906], ["Ga", 0.0, 0.5, 0.4519], ["Ga", 0.1667, 0.8333, 0.4519], ["Ga", 0.0, 0.0, 0.4519], ["Ga", 0.1667, 0.3333, 0.4519], ["Ga", 0.3333, 0.6667, 0.4519], ["Ga", 0.3333, 0.1667, 0.4519], ["Ga", 0.5, 0.5, 0.4519], ["Ga", 0.6667, 0.8333, 0.4519], ["Ga", 0.5, 0.0, 0.4519], ["Ga", 0.6667, 0.3333, 0.4519], ["Ga", 0.8333, 0.6667, 0.4519], ["Ga", 0.8333, 0.1667, 0.4519], ["N", 0.1667, 0.6667, 0.4392], ["N", 0.3333, 1.0, 0.4392], ["N", 0.1667, 0.1667, 0.4392], ["N", 0.3333, 0.5, 0.4392], ["N", 0.5, 0.8333, 0.4392], ["N", 0.5, 0.3333, 0.4392], ["N", 0.6667, 0.6667, 0.4392], ["N", 0.8333, 1.0, 0.4392], ["N", 0.6667, 0.1667, 0.4392], ["N", 0.8333, 0.5, 0.4392], ["N", 0.0, 0.8333, 0.4392], ["N", 1.0, 0.3333, 0.4392], ["Ga", 0.1667, 0.6667, 0.4006], ["Ga", 0.3333, 1.0, 0.4006], ["Ga", 0.1667, 0.1667, 0.4006], ["Ga", 0.3333, 0.5, 0.4006], ["Ga", 0.5, 0.8333, 0.4006], ["Ga", 0.5, 0.3333, 0.4006], ["Ga", 0.6667, 0.6667, 0.4006], ["Ga", 0.8333, 1.0, 0.4006], ["Ga", 0.6667, 0.1667, 0.4006], ["Ga", 0.8333, 0.5, 0.4006], ["Ga", 0.0, 0.8333, 0.4006], ["Ga", 1.0, 0.3333, 0.4006], ["N", 0.0, 0.5, 0.3879], ["N", 0.1667, 0.8333, 0.3879], ["N", 0.0, 0.0, 0.3879], ["N", 0.1667, 0.3333, 0.3879], ["N", 0.3333, 0.6667, 0.3879], ["N", 0.3333, 0.1667, 0.3879], ["N", 0.5, 0.5, 0.3879], ["N", 0.6667, 0.8333, 0.3879], ["N", 0.5, 0.0, 0.3879], ["N", 0.6667, 0.3333, 0.3879], ["N", 0.8333, 0.6667, 0.3879], ["N", 0.8333, 0.1667, 0.3879], ["Ga", 0.0, 0.5, 0.3492], ["Ga", 0.1667, 0.8333, 0.3492], ["Ga", 0.0, 0.0, 0.3492], ["Ga", 0.1667, 0.3333, 0.3492], ["Ga", 0.3333, 0.6667, 0.3492], ["Ga", 0.3333, 0.1667, 0.3492], ["Ga", 0.5, 0.5, 0.3492], ["Ga", 0.6667, 0.8333, 0.3492], ["Ga", 0.5, 0.0, 0.3492], ["Ga", 0.6667, 0.3333, 0.3492], ["Ga", 0.8333, 0.6667, 0.3492], ["Ga", 0.8333, 0.1667, 0.3492], ["N", 0.1667, 0.6667, 0.3366], ["N", 0.3333, 1.0, 0.3366], ["N", 0.1667, 0.1667, 0.3366], ["N", 0.3333, 0.5, 0.3366], ["N", 0.5, 0.8333, 0.3366], ["N", 0.5, 0.3333, 0.3366], ["N", 0.6667, 0.6667, 0.3366], ["N", 0.8333, 1.0, 0.3366], ["N", 0.6667, 0.1667, 0.3366], ["N", 0.8333, 0.5, 0.3366], ["N", 0.0, 0.8333, 0.3366], ["N", 1.0, 0.3333, 0.3366], ["H", 0.3333, 1.0, 0.3164], ["H", 0.1667, 0.1667, 0.3164], ["H", 0.3333, 0.5, 0.3164], ["H", 0.5, 0.8333, 0.3164], ["H", 0.6667, 0.6667, 0.3164], ["H", 0.6667, 0.1667, 0.3164], ["H", 0.8333, 0.5, 0.3164], ["H", 0.0, 0.8333, 0.3164], ["H", 1.0, 0.3333, 0.3164], ["Ga", 0.9981, 0.5005, 0.0065], ["Ga", 0.1647, 0.8357, 0.006], ["Ga", 0.0011, 0.999, 0.9987], ["Ga", 0.1665, 0.3292, 0.9989], ["Ga", 0.3339, 0.6642, 0.9977], ["Ga", 0.3309, 0.1712, 0.0009], ["Ga", 0.4925, 0.4989, 0.9977], ["Ga", 0.6661, 0.8309, 0.9957], ["Ga", 0.497, 0.9992, 0.9963], ["Ga", 0.6616, 0.3336, 0.9975], ["Ga", 0.8268, 0.6632, 0.9984], ["Ga", 0.8301, 0.1635, 0.0056], ["N", 0.1665, 0.6678, 0.0127], ["N", 0.3334, 0.0012, 0.0125], ["N", 0.1615, 0.1633, 0.0137], ["N", 0.3279, 0.4977, 0.0127], ["N", 0.5007, 0.8349, 0.0106], ["N", 0.5003, 0.3365, 0.0128], ["N", 0.6626, 0.6658, 0.0117], ["N", 0.8326, 0.9979, 0.012], ["N", 0.6637, 0.1667, 0.0116], ["N", 0.8301, 0.4982, 0.0124], ["N", 0.9945, 0.8286, 0.0129], ["N", 0.9982, 0.333, 0.0128], ["Ga", 0.1692, 0.6675, 0.0523], ["Ga", 0.3357, 0.0023, 0.0515], ["Ga", 0.166, 0.1662, 0.0513], ["Ga", 0.3337, 0.4997, 0.0506], ["Ga", 0.5012, 0.834, 0.0495], ["Ga", 0.5002, 0.3352, 0.0507], ["Ga", 0.6647, 0.6663, 0.0501], ["Ga", 0.8326, 0.9969, 0.0511], ["Ga", 0.664, 0.1668, 0.051], ["Ga", 0.8302, 0.4999, 0.0514], ["Ga", 0.9973, 0.8326, 0.0516], ["Ga", 0.0015, 0.3326, 0.0523], ["N", 0.0, 0.5, 0.064], ["N", 0.1667, 0.8333, 0.064], ["N", 0.0, 0.0, 0.064], ["N", 0.1667, 0.3333, 0.064], ["N", 0.3333, 0.6667, 0.064], ["N", 0.3333, 0.1667, 0.064], ["N", 0.5, 0.5, 0.064], ["N", 0.6667, 0.8333, 0.064], ["N", 0.5, 0.0, 0.064], ["N", 0.6667, 0.3333, 0.064], ["N", 0.8333, 0.6667, 0.064], ["N", 0.8333, 0.1667, 0.064], ["Ga", 0.0, 0.5, 0.1027], ["Ga", 0.1667, 0.8333, 0.1027], ["Ga", 0.0, 0.0, 0.1027], ["Ga", 0.1667, 0.3333, 0.1027], ["Ga", 0.3333, 0.6667, 0.1027], ["Ga", 0.3333, 0.1667, 0.1027], ["Ga", 0.5, 0.5, 0.1027], ["Ga", 0.6667, 0.8333, 0.1027], ["Ga", 0.5, 0.0, 0.1027], ["Ga", 0.6667, 0.3333, 0.1027], ["Ga", 0.8333, 0.6667, 0.1027], ["Ga", 0.8333, 0.1667, 0.1027], ["N", 0.1667, 0.6667, 0.1153], ["N", 0.3333, 1.0, 0.1153], ["N", 0.1667, 0.1667, 0.1153], ["N", 0.3333, 0.5, 0.1153], ["N", 0.5, 0.8333, 0.1153], ["N", 0.5, 0.3333, 0.1153], ["N", 0.6667, 0.6667, 0.1153], ["N", 0.8333, 1.0, 0.1153], ["N", 0.6667, 0.1667, 0.1153], ["N", 0.8333, 0.5, 0.1153], ["N", 0.0, 0.8333, 0.1153], ["N", 1.0, 0.3333, 0.1153], ["Ga", 0.1667, 0.6667, 0.154], ["Ga", 0.3333, 1.0, 0.154], ["Ga", 0.1667, 0.1667, 0.154], ["Ga", 0.3333, 0.5, 0.154], ["Ga", 0.5, 0.8333, 0.154], ["Ga", 0.5, 0.3333, 0.154], ["Ga", 0.6667, 0.6667, 0.154], ["Ga", 0.8333, 1.0, 0.154], ["Ga", 0.6667, 0.1667, 0.154], ["Ga", 0.8333, 0.5, 0.154], ["Ga", 0.0, 0.8333, 0.154], ["Ga", 1.0, 0.3333, 0.154], ["N", 0.0, 0.5, 0.1666], ["N", 0.1667, 0.8333, 0.1666], ["N", 0.0, 0.0, 0.1666], ["N", 0.1667, 0.3333, 0.1666], ["N", 0.3333, 0.6667, 0.1666], ["N", 0.3333, 0.1667, 0.1666], ["N", 0.5, 0.5, 0.1666], ["N", 0.6667, 0.8333, 0.1666], ["N", 0.5, 0.0, 0.1666], ["N", 0.6667, 0.3333, 0.1666], ["N", 0.8333, 0.6667, 0.1666], ["N", 0.8333, 0.1667, 0.1666], ["Ga", 0.0, 0.5, 0.2053], ["Ga", 0.1667, 0.8333, 0.2053], ["Ga", 0.0, 0.0, 0.2053], ["Ga", 0.1667, 0.3333, 0.2053], ["Ga", 0.3333, 0.6667, 0.2053], ["Ga", 0.3333, 0.1667, 0.2053], ["Ga", 0.5, 0.5, 0.2053], ["Ga", 0.6667, 0.8333, 0.2053], ["Ga", 0.5, 0.0, 0.2053], ["Ga", 0.6667, 0.3333, 0.2053], ["Ga", 0.8333, 0.6667, 0.2053], ["Ga", 0.8333, 0.1667, 0.2053], ["N", 0.1667, 0.6667, 0.218], ["N", 0.3333, 1.0, 0.218], ["N", 0.1667, 0.1667, 0.218], ["N", 0.3333, 0.5, 0.218], ["N", 0.5, 0.8333, 0.218], ["N", 0.5, 0.3333, 0.218], ["N", 0.6667, 0.6667, 0.218], ["N", 0.8333, 1.0, 0.218], ["N", 0.6667, 0.1667, 0.218], ["N", 0.8333, 0.5, 0.218], ["N", 0.0, 0.8333, 0.218], ["N", 1.0, 0.3333, 0.218], ["H", 0.3333, 1.0, 0.2381], ["H", 0.1667, 0.1667, 0.2381], ["H", 0.3333, 0.5, 0.2381], ["H", 0.5, 0.8333, 0.2381], ["H", 0.6667, 0.6667, 0.2381], ["H", 0.6667, 0.1667, 0.2381], ["H", 0.8333, 0.5, 0.2381], ["H", 0.0, 0.8333, 0.2381], ["H", 1.0, 0.3333, 0.2381], ["O", 0.896, 0.329, 0.8789], ["O", 0.9607, 0.0585, 0.8086], ["O", 0.5117, 0.1711, 0.6332], ["Sc", 0.62, 0.4105, 0.7321], ["Sc", 0.1703, 0.8891, 0.8998], ["Sc", 0.2137, 0.6291, 0.8913], ["O", 0.1212, 0.6556, 0.6919], ["O", 0.0406, 0.4549, 0.7485], ["Sc", 0.5049, 0.335, 0.6158], ["O", 0.1737, 0.8363, 0.5912], ["O", 0.7849, 0.5575, 0.8505], ["O", 0.0257, 0.7814, 0.801], ["Sc", 0.6697, 0.1657, 0.6138], ["Sc", 0.9966, 0.0084, 0.8814], ["O", 0.0954, 0.4685, 0.9196], ["O", 0.1712, 0.0549, 0.7707], ["O", 0.67, 0.3353, 0.5909], ["Sc", 0.9867, 0.0642, 0.77], ["Sr", 0.084, 0.5822, 0.7919], ["O", 0.3233, 0.1841, 0.9659], ["O", 0.8669, 0.8614, 0.7653], ["Sr", 0.6615, 0.3711, 0.8138], ["O", 0.7206, 0.6421, 0.9147], ["O", 0.8385, 0.8353, 0.632], ["Sc", 0.1707, 0.1671, 0.6174], ["O", 0.8358, 0.3359, 0.6322], ["O", 0.9766, 0.8618, 0.9094], ["Sc", 0.1471, 0.1486, 0.9409], ["Sc", 0.8348, 0.9986, 0.6146], ["Sc", 0.0034, 0.8354, 0.6139], ["O", 0.5034, 0.5012, 0.5914], ["O", 0.0056, 0.0044, 0.5914], ["O", 0.1684, 0.502, 0.6346], ["Sr", 0.8276, 0.7914, 0.8144], ["O", 0.4723, 0.5011, 0.962], ["O", 0.6913, 0.8436, 0.9602], ["Sc", 0.451, 0.1621, 0.9417], ["Sc", 0.34, 0.0029, 0.6163], ["Sc", 0.0017, 0.3319, 0.6151], ["O", 0.3274, 0.5363, 0.6933], ["O", 0.6553, 0.3412, 0.9619], ["O", 0.2706, 0.0741, 0.9199], ["Sc", 0.838, 0.6903, 0.8815], ["Sr", 0.203, 0.3517, 0.7258], ["Sc", 0.843, 0.8172, 0.9408], ["O", 0.9577, 0.1646, 0.7415], ["O", 0.6004, 0.313, 0.7684], ["O", 0.8154, 0.438, 0.7208], ["O", 0.4894, 0.0195, 0.961], ["Sr", 0.5381, 0.9442, 0.689], ["O", 0.1689, 0.3341, 0.5921], ["O", 0.0056, 0.9729, 0.9637], ["O", 0.8375, 0.1675, 0.5911], ["Sr", 0.935, 0.222, 0.8348], ["Sr", 0.733, 0.3385, 0.6759], ["O", 0.8165, 0.6492, 0.9627], ["O", 0.1725, 0.0013, 0.8692], ["Sc", 0.7932, 0.7809, 0.7282], ["O", 0.4007, 0.2231, 0.8107], ["O", 0.6381, 0.5935, 0.7314], ["O", 0.15, 0.5682, 0.8539], ["O", 0.5027, 0.9993, 0.5914], ["Sr", 0.8658, 0.4391, 0.9187], ["Sr", 0.13, 0.8756, 0.6822], ["O", 0.892, 0.402, 0.8199], ["Sc", 0.673, 0.6686, 0.6145], ["Sr", 0.1697, 0.0314, 0.8216], ["Sc", 0.2746, 0.4854, 0.9384], ["Sc", 0.8392, 0.5047, 0.6136], ["O", 0.1503, 0.7372, 0.7557], ["O", 0.968, 0.1025, 0.9149], ["O", 0.9995, 0.6438, 0.8895], ["O", 0.6682, 0.0003, 0.6337], ["Sc", 0.3387, 0.5001, 0.6155], ["Sr", 0.9243, 0.0909, 0.6844], ["Sr", 0.3476, 0.2539, 0.8836], ["O", 0.5443, 0.3246, 0.9159], ["O", 0.3361, 0.666, 0.5917], ["O", 0.3698, 0.6129, 0.9084], ["Sc", 0.394, 0.2014, 0.7718], ["O", 0.1682, 0.9949, 0.6339], ["O", 0.8362, 0.6675, 0.5905], ["O", 0.3871, 0.2853, 0.7376], ["O", 0.5476, 0.3637, 0.6934], ["O", 0.3383, 0.8339, 0.6337], ["O", 0.0042, 0.6706, 0.632], ["O", 0.3075, 0.8282, 0.9025], ["O", 0.3361, 0.1664, 0.5922], ["Sc", 0.8843, 0.2898, 0.7265], ["O", 0.3109, 0.6542, 0.963], ["O", 0.3395, 0.3366, 0.633], ["O", 0.0881, 0.2067, 0.8659], ["O", 0.9978, 0.1646, 0.6338], ["O", 0.7287, 0.8473, 0.6983], ["Sc", 0.3581, 0.1892, 0.7004], ["O", 0.006, 0.5011, 0.5912], ["Sc", 0.1637, 0.518, 0.6768], ["Sc", 0.0256, 0.6059, 0.7266], ["Sc", 0.0467, 0.2883, 0.8977], ["Sr", 0.5552, 0.5897, 0.6823], ["O", 0.6682, 0.8337, 0.5911], ["Sc", 0.5033, 0.8326, 0.6155], ["Sr", 0.485, 0.8279, 0.9327], ["O", 0.1613, 0.1309, 0.695], ["O", 0.3692, 0.0211, 0.696], ["O", 0.9696, 0.7689, 0.7243], ["O", 0.139, 0.3049, 0.9641], ["O", 0.0197, 0.3476, 0.6948], ["O", 0.6744, 0.5028, 0.6335], ["Sc", 0.171, 0.6719, 0.6148], ["Sc", 0.9466, 0.5023, 0.8555], ["O", 0.2335, 0.3142, 0.9154], ["Sc", 0.0601, 0.8436, 0.7627], ["Sc", 0.6173, 0.4893, 0.9408], ["O", 0.8506, 0.8537, 0.8608], ["O", 0.7351, 0.1525, 0.7007], ["O", 0.5068, 0.666, 0.6337]]}, "definitions": "The barrier for holes is the channel's valence edge less the insulator's, and that for electrons is the insulator's conduction edge less the channel's. By our own rule, the glass's valence edge passes over one filled level for every 20 anions, which in oxides usually puts it 0.2 to 0.7 eV under the highest, and with nitrogen can put it further. Its conduction edge passes over up to as many empty levels that are spread over fewer than ten atoms.", "run_times": ["r²SCAN and HSE06 on the channel's crystal (4 atoms): 11 s on 16 vCPUs (Intel Xeon).", "melt, quench and vibrations of the glass with PET-MAD, 6 runs (101 atoms): 1,914 to 1,982 s each on 4 vCPUs (AMD EPYC).", "r²SCAN relaxation of the glass in the DFT code, 6 runs (101 atoms): 205 to 1,225 s each on 16 vCPUs (Intel Xeon).", "levels of the glass in the DFT code, once with HSE06 and twice with dielectric-dependent PBE0, 6 runs (101 atoms): 352 to 1,289 s each on 16 vCPUs (Intel Xeon).", "melt and quench of the insulator on the channel with PET-MAD, 10 runs (285 atoms): 1,134 to 2,320 s each on 16 vCPUs (AMD EPYC).", "r²SCAN relaxation of the stack in the DFT code, 10 runs (375 atoms): 450 to 1,058 s each on 16 vCPUs (Intel Xeon)."]}